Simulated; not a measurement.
{"formula": "LuNi2B2", "space_group": "C2/c", "property": "orbital make-up of the electronic states", "method": {"name": "r²SCAN, with Löwdin's projections of the states", "program": "our DFT code", "known_error": "In our tests on 61 crystals, our DFT code and VASP agreed within 0.05 eV on a centre and 1 point on a share nine times in ten, but another choice of orbitals often changes a share by 10 to 60% of itself, and typically moves a centre by 0.1 eV, or by 0.3 for an early metal's d and 0.7 for a metal's p."}, "notes": ["Our DFT code projects the states on free atoms' orbitals, made orthogonal by Löwdin's method, and our own script averages over energy, so counts and shares are approximate.", "A shell's centre is the mean energy of the middle 80% of its filled states, over all its element's atoms, and its marks are the means around their 10% and 90% points. Its count includes its share of the bonds, so a formally empty shell has one too.", "Energies are from the Fermi level, and states are counted down to −12 eV, or −17 for Lu 5d and B 2p. A shell may have gaps between its marks, so its centre is a mean and needn't be a level. Weight in a distant band can pull a mark far out, and the centre too.", "Densities of states are of both spins, and are converged to about 5%, except beside narrow peaks and in dips. Those at the Fermi level are averaged over about 0.1 eV, so beside a steep edge they take in its tail.", "The rest of the states lies in shells that aren't named, such as most elements' outer s, or in no orbital, as between the atoms. Most metals' empty p shells aren't projected on, so their neighbours' counts and shares take in part of that weight.", "The d shell of Lu is wide enough to take in part of the neighbours' states, so its weight in the filled states and at the Fermi level can be too high.", "r²SCAN puts Lu's filled 4f levels too high, so their centre is too shallow.", "These states are calculated without spin–orbit coupling, which would split Lu 4f."], "caution": "The crystal's structure or ground state is in some doubt; see the notes after the results.", "values": {"filled_shells": {"Lu 5d": {"electrons_per_atom": 2.1, "centre_eV": -3.43, "lower_mark_eV": -8.7, "upper_mark_eV": -0.6}, "Lu 4f": {"electrons_per_atom": 14.0, "centre_eV": -4.8, "lower_mark_eV": -4.9, "upper_mark_eV": -4.7}, "Ni 3d": {"electrons_per_atom": 8.7, "centre_eV": -2.84, "lower_mark_eV": -4.9, "upper_mark_eV": -1.5}, "B 2p": {"electrons_per_atom": 2.7, "centre_eV": -4.37, "lower_mark_eV": -7.8, "upper_mark_eV": -1.1}}, "states_at_the_fermi_level_per_eV_per_atom": 0.45, "mean_states_per_eV_per_atom_in_ranges_from_the_fermi_level": {"−1.5 to 0 eV": 0.41, "−0.3 to 0 eV": 0.42, "0 to 0.3 eV": 0.41, "0 to 1.5 eV": 0.42}, "shares_at_the_fermi_level_percent": {"Ni 3d": 43, "B 2p": 26, "Lu 5d": 22, "the rest": 8}, "states_at_the_fermi_level_per_eV_per_atom_of_its_element": {"Lu 5d": 0.5, "Lu 4f": 0.004, "Ni 3d": 0.48, "B 2p": 0.3}}, "structure": {"cell": {"a": 8.277, "b": 5.127, "c": 6.877, "beta": 127.6}, "sites": [["Lu", "4e", 0, 0.1336, 0.25], ["Ni", "8f", 0.1766, 0.3448, 0.7992], ["B", "8f", 0.1046, 0.4237, 0.0237]], "relaxed_in": "r²SCAN", "starting_structure": "a calculated one, made by putting other elements into a structure from the Materials Project or the Crystallography Open Database and relaxing it with the learned potential PET-OMat"}, "ground_state": {"method": "r²SCAN", "program": "our DFT code", "energy_above_hull_meV_per_atom": 0, "magnetic_order": "none"}, "notes_on_the_results": {"notes": ["Within 1.5 eV of the Fermi level the density of states, per eV and atom and averaged over about 0.1 eV, is highest (0.75) at the lower end of that range. Within 1.5 eV of the Fermi level it is lowest (0.17) at −0.55 eV.", "The remaining notes are on the crystal's structure and ground state.", "Learned potentials relaxed some other structures of this formula and put them higher, and DFT didn't calculate them, so one may still be lower."]}, "run_times": {"this_property": ["Our DFT code, r²SCAN single point with density of states (10 atoms, 9×9×9 k-mesh, 16×16×16 k-mesh for the density of states): 2.5 min on 16 vCPUs (Intel Xeon)."]}}